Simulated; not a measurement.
{"formula": "NiTcCl6", "space_group": "P-31m", "property": "relaxed structure and formation energy", "method": {"name": "r²SCAN+U+rVV10 (U = 2.4 eV on Ni)", "program": "dft", "known_error": "On oxides and halides with a U in our tests, it missed measured formation enthalpies by 0.03 eV per atom and volumes by 2% on average. Its competing phases and elements may have used any of our builds. Put on one zero, their energies agreed within 0.13 meV per atom in nine of ten, but about one magnetic run in fifty ended in another state."}, "notes": ["A learned potential took the relaxation's first steps, and DFT finished it. No distortion of lower symmetry was looked for, except any that an order of spins or orbitals brings, so the crystal may be unstable against one.", "The hull is built from a list of measured and predicted phases of these elements, in the same method. Most of those were relaxed by a learned potential and then loosely by DFT, which in a few left the potential's cell as it was.", "The energies of the metals with a U, and of O₂, F₂ and Cl₂, each have a shift that is fitted to measured formation enthalpies.", "The density takes Tc's mass number as 98.", "The formation energy is relative to Ni's fitted energy, hcp Tc and Cl₂'s fitted energy.", "Our list of phases has no other structure of this formula, so none was compared.", "Technetium has no stable isotope, so this crystal is radioactive.", "Its gap is called direct or indirect in the zone of the magnetic cell, which is 4 times as large as the crystal's primitive cell and folds its bands.", "r²SCAN+U+rVV10 can choose the wrong magnetic order, or give one to a crystal that really has none."], "caution": "Some of these results are doubtful; see the notes after them.", "structure": {"cell": {"a": 6.085, "c": 5.923}, "sites": [["Ni", "1a", 0, 0, 0], ["Tc", "1b", 0, 0, 0.5], ["Cl", "6k", 0.3069, 0, 0.2556]], "relaxed_in": "r²SCAN+U+rVV10 (U = 2.4 eV on Ni)", "before_relaxation": {"source": "a calculated one from the Alexandria database", "space_group": "C2/m", "cell": {"a": 6.705, "b": 11.748, "c": 5.893, "beta": 90.72}, "sites": [["Ni", "2a", 0, 0, 0], ["Tc", "2c", 0, 0, 0.5], ["Cl", "4i", 0.2802, 0, 0.2568], ["Cl", "8j", 0.14, 0.1385, 0.7493]]}}, "values": {"formation_energy_eV_per_atom": -0.956, "energy_above_hull_meV_per_atom": 28, "band_gap_eV": 1.96, "gap_is_direct": true, "least_direct_gap_eV": 1.96, "density_g_per_cm3": 3.23, "volume_Å3_per_atom": 23.74, "magnetic_order": "antiferromagnetic", "kind_of_order_is_decided_in_this_method": true, "net_moment_μB_per_formula_unit": 0.0, "dimensions_of_bonding": 1, "is_polar": false, "nearest_neighbours_Å": {"Tc–Cl": 2.36, "Ni–Cl": 2.4}, "neighbours": {"Ni": "6 Cl at 2.40 Å and 2 Tc at 2.96 Å [NiCl₆ octahedron, angles 85 to 95°]", "Tc": "6 Cl at 2.36 Å and 2 Ni at 2.96 Å [TcCl₆ octahedron, angles 86 to 94°]", "Cl": "1 Tc at 2.36 Å and 1 Ni at 2.40 Å (Tc–Cl–Ni 77°)"}, "lowest_mixture_of_other_formulas": [{"formula": "TcCl4", "space_group": "Pbca", "share_of_atoms": 0.625, "formation_energy_eV_per_atom": -0.95, "structure_is_from": "the Materials Project"}, {"formula": "NiCl2", "space_group": "R-3m", "share_of_atoms": 0.375, "formation_energy_eV_per_atom": -1.039, "structure_is_from": "the Materials Project"}], "energy_above_that_mixture_meV_per_atom": 28}, "notes_on_the_results": {"notes": ["The crystal's relaxation began in space group C2/m with 8 atoms in the primitive cell, and ended within 0.03 Å of the higher symmetry of space group P-31m.", "Through its 6 Cl, Ni shares faces with 2 Tc. Through its 6 Cl, Tc shares faces with 2 Ni.", "The strongest bonds, judged by their lengths, form chains, and the shortest contact between those is Cl–Cl at 3.66 Å.", "In its magnetic order, a distortion shifts atoms by up to 0.02 Å, which is averaged out in the structure that is given.", "Occupations of the d shells' natural orbitals, out of 1 for each spin, with U = 2.4 eV on Ni: Ni, majority 1.00 × 4, 0.99 and minority 1.00 × 2, 0.99, 0.19 × 2.", "The crystal has moments on Tc, which has no U, and in our tests on such compounds the gap in r²SCAN+U+rVV10 was typically a third of HSE06's."]}, "run_times": {"relaxation_and_ground_state": ["The learned potential PET-OMat, first guess at the structure, which DFT may not use (8 atoms): 10 s on 4 vCPUs (AMD EPYC).", "r²SCAN+U+rVV10 single point, 15 runs: from 4 s (8 atoms, 32 k-points, light settings) to 15 s (8 atoms, 48 k-points, spin-polarised, light settings) on 4 vCPUs, summing to 2.0 min.", "r²SCAN+U+rVV10 single point, 8 runs (spin-polarised, light settings): from 6 s (16 atoms, 48 k-points) to 16 s (32 atoms, 8 k-points) on 16 vCPUs, summing to 67 s.", "r²SCAN+U+rVV10 relaxation, 10 runs (spin-polarised): from 3 s (8 atoms, 60 k-points, 2 steps) to 70 s (32 atoms, 72 k-points, 2 steps) on 16 vCPUs, summing to 4.0 min.", "r²SCAN+U+rVV10 single point with band energies, 2 runs (32 atoms, 72 k-points, spin-polarised): 87 s (bands at 17 k-points) and 2.0 min (bands at 59 k-points) on 16 vCPUs (Intel Xeon).", "Together these used 2.4 vCPU-hours."]}}